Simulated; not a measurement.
{"formula": "Bi4Te5S", "space_group": "Cm", "property": "lattice thermal conductivity", "of": {"temperature_K": 300}, "method": {"name": "the phonons' Boltzmann equation with three-phonon, four-phonon and isotope scattering, and wave-like tunnelling between branches, on forces from r²SCAN+rVV10", "program": "The DFT code, phono3py 4.13 and FourPhonon 1.3, with our own scripts for the force constants", "known_error": "In our test of r²SCAN+rVV10 near 300 K on 14 crystals of layers or chains, and none of molecules, it was typically a factor of 1.4 from the measured value, and mostly too high."}, "notes": ["Te and S are ordered here on sites with like surroundings, over which a real sample may mix them at random. The conductivity is the ordered model's. Scattering by disorder is left out, so the disordered alloy's may be several times lower, above all where it mixes unlike masses.", "The conductivity is a mean over directions, for the perfect lattice as it is at 0 K, whether or not that survives to this temperature.", "The force constants were fitted to the forces in 142 randomly displaced supercells, with Born charges found by perturbation theory with r²SCAN.", "Across weak bonds the value is the least sure: in three layered crystals, other random supercells moved it by 11 to 24%, and the ratio of the best direction to the worst by up to 37%.", "The strongest bonds set the cubic forces' share, which says little of a loosely held atom.", "The carriers' medians are weighted by the heat that each mode carries, and that of the free path needn't be the product of the other two. These medians follow whichever modes still carry the heat, so more scattering can raise them.", "The carriers' speed along a direction is only its part that way, and the figures that name no direction are of the mean.", "Branches are counted from the lowest at each wavevector.", "The phonons' mesh has 918 wavevectors, and a listed mode's share of the heat is that of all its equivalent wavevectors together. The modes nearest Γ also stand for the longer waves that the mesh misses, so their shares, and those of the lowest frequencies, depend on the mesh.", "Tunnelling between branches is in the conductivity, and is left out of the shares of the heat and of the medians.", "An element's sites are numbered in the order in which the structure lists them.", "Wavevectors q are in the reciprocal axes of the conventional cell.", "The vibrations are calculated without spin–orbit coupling, which can shift them with such heavy atoms.", "The remaining notes are on the crystal's structure and ground state.", "Without spin–orbit coupling, the gap in r²SCAN+rVV10 of a compound of Pb, Bi or Po can be far wider than the real one, as it is in PbTe and Bi₂Te₃.", "With spin–orbit coupling a gap in r²SCAN+rVV10 is usually too narrow, so it needn't be nearer the real one than the gap without."], "structure": {"cell": {"a": 20.866, "b": 4.335, "c": 7.49, "beta": 97.09}, "sites": [["Bi", "2a", 0, 0, 0], ["Bi", "2a", 0.2017, 0, 0.4103], ["Bi", "2a", 0.4974, 0, 0.5204], ["Bi", "2a", 0.6968, 0, 0.9108], ["Te", "2a", 0.0997, 0, 0.7068], ["Te", "2a", 0.2827, 0, 0.0997], ["Te", "2a", 0.5962, 0, 0.21], ["Te", "2a", 0.7838, 0, 0.6107], ["Te", "2a", 0.9161, 0, 0.3146], ["S", "2a", 0.4359, 0, 0.8204]], "relaxed_in": "r²SCAN+rVV10", "starting_structure": "a calculated one, made by putting other elements into a structure from the Materials Project or the Crystallography Open Database and relaxing it with the learned potential PET-OMat"}, "values": {"conductivity_W_per_m_K": 1.1, "conductivity_by_axis_W_per_m_K": {"a": 0.48, "b": 1.4, "c": 1.3}, "principal_conductivities_W_per_m_K": [0.44, 1.3, 1.4], "isotopically_pure_conductivity_W_per_m_K": 1.1, "conductivity_in_100_nm_grains_W_per_m_K": 0.77, "conductivity_by_axis_within_one_100_nm_grain_W_per_m_K": {"a": 0.31, "b": 1.1, "c": 0.93}, "frequency_below_which_heat_is_carried_in_100_nm_grains_cm-1": {"50%": 26, "90%": 86}, "percent_of_heat_by_the_lowest_three_branches_in_100_nm_grains": 67, "lattice_thermal_diffusivity_mm2_per_s": 0.88, "isochoric_heat_capacity_MJ_per_m3_K": 1.21, "heat_carriers": {"median_free_path_nm": 28, "median_speed_km_per_s": 1.3, "median_lifetime_ps": 20, "percent_of_heat_capacity_that_carries_half_the_heat": 0.76}, "heat_carriers_along_the_best_direction": {"median_speed_km_per_s": 1.1, "median_lifetime_ps": 15, "percent_of_heat_capacity_that_carries_half_the_heat": 0.79}, "heat_carriers_along_the_worst_direction": {"median_speed_km_per_s": 0.85, "median_lifetime_ps": 44, "percent_of_heat_capacity_that_carries_half_the_heat": 0.14}, "frequency_below_which_heat_is_carried_cm-1": {"50%": 20, "90%": 66}, "percent_of_heat_by_frequency_cm-1": {"0 to 10": 15, "10 to 20": 32, "20 to 30": 24, "30 to 40": 8, "40 to 50": 6, "50 to 60": 4, "60 to 70": 2, "70 to 80": 1, "80 to 90": 2, "90 to 100": 2, "over 100": 4}, "percent_of_heat_by_branch": {"1": 32, "2": 21, "3": 24, "4": 3, "5": 2, "6": 2, "7 to 30": 16}, "modes_that_carry_the_most_heat": [{"branch": 3, "at": "q = (0, 0, 1/9)", "equivalent_wavevectors": 2, "frequency_cm-1": 14, "speed_km_per_s": 2.9, "lifetime_ps": 78, "percent_of_heat": 3.5}, {"branch": 3, "at": "q = (0, 1/17, 0)", "equivalent_wavevectors": 2, "frequency_cm-1": 14, "speed_km_per_s": 2.9, "lifetime_ps": 64, "percent_of_heat": 2.5}, {"branch": 1, "at": "q = (1/3, 1/17, 0)", "equivalent_wavevectors": 4, "frequency_cm-1": 8, "speed_km_per_s": 1.8, "lifetime_ps": 69, "percent_of_heat": 2.0}, {"branch": 3, "at": "q = (1/3, 0, 0)", "equivalent_wavevectors": 2, "frequency_cm-1": 11, "speed_km_per_s": 1.7, "lifetime_ps": 110, "percent_of_heat": 1.9}, {"branch": 1, "at": "q = (0, 1/17, 1/9)", "equivalent_wavevectors": 4, "frequency_cm-1": 9, "speed_km_per_s": 1.5, "lifetime_ps": 94, "percent_of_heat": 1.8}, {"branch": 3, "at": "q = (0, 1/17, 1/9)", "equivalent_wavevectors": 4, "frequency_cm-1": 20, "speed_km_per_s": 2.8, "lifetime_ps": 26, "percent_of_heat": 1.7}, {"branch": 2, "at": "q = (1/3, 1/17, 0)", "equivalent_wavevectors": 4, "frequency_cm-1": 11, "speed_km_per_s": 1.6, "lifetime_ps": 71, "percent_of_heat": 1.7}, {"branch": 3, "at": "q = (1/3, 1/17, 0)", "equivalent_wavevectors": 4, "frequency_cm-1": 18, "speed_km_per_s": 2.5, "lifetime_ps": 29, "percent_of_heat": 1.6}], "heat_capacity_weighted_anharmonic_linewidth_percent_of_frequency": 3.5, "cubic_forces_at_classical_thermal_displacements_percent_of_harmonic": 21, "four_phonon_percent_of_heat_carrying_phonons_scattering": 9, "tunnelling_percent_of_conductivity": 12}, "ground_state": {"method": "r²SCAN+rVV10", "program": "dft", "energy_above_hull_meV_per_atom": 28, "magnetic_order": "none"}, "notes_on_the_results": {"notes": ["The direction of the lowest principal value lies 4° from the normal to b and c.", "The conductivity would be 10% higher without four-phonon scattering, and 1% lower in the relaxation-time approximation.", "Our own correction for the longest sound waves, which phono3py's mesh samples poorly, gives 12% of the conductivity.", "The grains' walls are taken to scatter every phonon. The conductivity in grains includes 0.13 W/(m K) of tunnelling, which was calculated again with the walls' scattering added to the modes' widths. The values by axis within one grain include tunnelling.", "Tunnelling isn't calculated again for the mean values without four-phonon scattering and with one isotope of each element, but is held at 0.13 W/(m K).", "By the fitted force constants, the lowest optical mode at Γ is 31 cm⁻¹, moving the atoms mostly along a, with 79% of its kinetic energy on Bi (26% on Bi2 and 19% on Bi4) and 21% on Te; and the lowest mode of the waves that double the cell, at the zone-boundary point q = (1, 0, 0), is 15 cm⁻¹, with 68% of its kinetic energy on Bi (21% on Bi1 and 19% on Bi2) and 30% on Te. Under 40 cm⁻¹ the fit can be off by tens of cm⁻¹, and can hide a weak instability. A mode can be low because its atoms are heavy, so these shares needn't show which atom is held most loosely.", "A separate calculation of its harmonic spectrum, by frozen waves, found no imaginary mode at its own wavevectors."]}, "run_times": {"this_property": ["Drawing of randomly displaced supercells: 1 s on 4 vCPUs (AMD EPYC).", "r²SCAN+rVV10 single point, 146 runs: from 8 s (30 atoms, 2×2×2 k-mesh) to 51 s (50 atoms, 18 k-points) on 16 vCPUs, summing to 44 min.", "r²SCAN DFPT permittivity and Born charges with their ground state (10 atoms, 135 k-points, further k-points of its own for the field's response): 10 min on 4 vCPUs (Intel Xeon 6975P-C).", "phono3py and FourPhonon, phonon Boltzmann transport with three-phonon scattering and randomly sampled four-phonon processes, after a fit of force constants to given forces (10 atoms, 918 three-phonon q-points): 5.9 min on 16 vCPUs (Intel Xeon).", "Together these used 14 vCPU-hours."]}}